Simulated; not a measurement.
{"formula": "Ba4Cu3O6Se", "space_group": "Im-3m", "property": "electric field gradients and quadrupole couplings", "method": {"name": "r²SCAN", "program": "dft", "known_error": "In our tests on 74 crystals, 83 quadrupole couplings of various elements lay typically 10% from the measured ones, and within 25% four times in five, though small ones can be far off."}, "notes": ["The gradients are for atoms at rest. Vzz is the tensor's principal value of largest size. A coupling is the size of eQVzz/h, for the isotope's tabulated quadrupole moment Q (Stone, IAEA, INDC(NDS)-0833, 2021).", "The remaining notes are on the crystal's structure and ground state.", "r²SCAN binds monovalent Cu in oxides too weakly against divalent Cu and the metal, by about 0.1 eV for each Cu atom in our test against measurement. So it makes Cu₂O unstable against CuO and Cu, though the real one is stable."], "caution": "Some of these results are doubtful; see the notes after them.", "structure": {"cell": {"a": 7.844}, "sites": [["Ba", "8c", 0.25, 0.25, 0.25], ["Cu", "6b", 0, 0.5, 0.5], ["O", "12d", 0.25, 0, 0.5], ["Se", "2a", 0, 0, 0]], "relaxed_in": "r²SCAN", "starting_structure": "a calculated one from the Materials Project"}, "values": {"sites": {"Ba": {"Vzz_1e21_V_per_m2": 21.6, "asymmetry": 0.0, "isotope": "137Ba", "quadrupole_coupling_size_MHz": 123, "highest_NQR_line_MHz": 61.5}, "Cu": {"Vzz_1e21_V_per_m2": -0.67, "asymmetry": 0.0, "Vzz_axis": "along ⟨100⟩", "isotope": "63Cu", "quadrupole_coupling_size_MHz": 3.56, "highest_NQR_line_MHz": 1.78}, "O": {"Vzz_1e21_V_per_m2": 13.8, "asymmetry": 0.0, "isotope": "17O", "quadrupole_coupling_size_MHz": 8.57, "highest_NQR_line_MHz": 2.57}, "Se": {"Vzz_1e21_V_per_m2": 0.0}}}, "ground_state": {"method": "r²SCAN", "program": "dft", "energy_above_hull_meV_per_atom": 9, "magnetic_order": "none"}, "notes_on_the_results": {"notes": ["Among the atoms of Cu, Vzz lies along 3 different directions.", "By Löwdin's projections, Cu's d orbitals hold 9.40 electrons, and dxy + dx²−y² − (dxz + dyz)/2 − dz² is −0.39, with z along the axis of Vzz. These counts move charge from anions to cations, so they compare only between sites with like neighbours, and to about 0.03 electron. A positive imbalance makes Vzz more positive, but uneven p orbitals, which aren't counted, often outweigh it.", "At Ba and O, a coarser mesh of k-points may change the gradient by up to a quarter, or by 0.04 × 10²¹ V/m² where it is small."]}, "run_times": {"this_property": ["r²SCAN single point with electric field gradients, 2 runs (14 atoms): 11 s (8×8×8 k-mesh) and 17 s (10×10×10 k-mesh) on 4 vCPUs (AMD EPYC).", "r²SCAN single point (14 atoms, 8×8×8 k-mesh): 17 s on 4 vCPUs (AMD EPYC).", "Together these used 3.0 vCPU-minutes."]}}